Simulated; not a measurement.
{"formula": "Sc2In", "space_group": "P6_3/mmc", "property": "vacancy", "of": {"defect": "In vacancy", "charge": 0}, "method": {"name": "r²SCAN supercell, relaxed in a fixed cell", "program": "dft", "known_error": "In 25 pure metals the vacancy's energy was 0.3 eV from the measured one on average and up to 1.1 eV off; no alloy or metallic compound was checked, and of magnetic compounds only two oxides, whose O vacancies were 0.3 and 0.9 eV too high."}, "notes": ["It is in a ferromagnetic supercell of 48 atoms that repeats every 10.1 Å.", "In the compound the chemical potential of In is at most its element's, and wherever it is lower, the vacancy costs less by as much.", "The remaining notes are on the crystal's structure and ground state.", "r²SCAN can give a metal moments that are too large, or that the real one lacks, and can choose the wrong order."], "caution": "The crystal's structure or ground state is in some doubt; see the notes after the results.", "structure": {"cell": {"a": 5.034, "c": 6.296}, "sites": [["Sc", "2a", 0, 0, 0], ["Sc", "2c", "1/3", "2/3", 0.25], ["In", "2d", "1/3", "2/3", 0.75]], "relaxed_in": "r²SCAN", "starting_structure": "a calculated one from the Materials Project"}, "values": {"formation_energy_with_its_atom_put_in_its_element_eV": 2.64, "the_same_with_no_atom_moved_eV": 3.4, "element_as": "tetragonal In (space group I4/mmm)", "change_of_net_moment_muB": -0.5}, "ground_state": {"method": "r²SCAN", "program": "dft", "energy_above_hull_meV_per_atom": 0, "magnetic_order": "ferromagnetic", "kind_of_order_is_decided_in_this_method": false}, "notes_on_the_results": {"notes": ["Relaxing moves the nearest atoms: 11 Sc by between 1.35 Å inwards and 0.20 Å outwards. The distances that shorten by 0.4 Å or more, to under 3.6 Å, are 6 Sc–Sc from 4.28 to 3.28 Å and 1 Sc–Sc from 6.30 to 3.60 Å.", "A learned potential (PET-OMat) gave DFT its first guess, and found no other low minimum by pushing the atoms around this vacancy. Also relaxed: the same site from the undistorted crystal, 0.33 eV higher (its largest move is Sc's 0.34 Å). That comparison is only on the relaxation's coarser k-points.", "The remaining notes are on the crystal's structure and ground state.", "The magnetic order is undecided, since the lowest states are too close to rank with confidence."]}, "run_times": {"this_property": ["The learned potential PET-OMat, relaxations of a supercell with a vacancy (47 atoms, 1 defect position): 34 s on 16 vCPUs (AMD EPYC).", "r²SCAN relaxation in a fixed cell, 3 runs (3×3×3 k-mesh, spin-polarised): from 76 s (48 atoms, 4 steps) to 2.2 min (47 atoms, 7 steps) on 16 vCPUs (AMD EPYC), summing to 5.5 min.", "r²SCAN single point, 2 runs (6 atoms, spin-polarised): 11 s (6×6×6 k-mesh) and 30 s (1,440 k-points) on 4 vCPUs (AMD EPYC).", "r²SCAN single point, 2 runs (47 atoms, spin-polarised): 60 s (3×3×3 k-mesh) and 2.7 min (180 k-points) on 16 vCPUs (AMD EPYC).", "Together these used 2.6 vCPU-hours.", "Its runs, timed or not, include those on the perfect crystal, but not any shared ones behind its element's energy."]}}